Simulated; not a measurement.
{"formula": "Bi3Mg2Sb3O14", "space_group": "R-3m", "property": "Seebeck coefficient against doping and temperature", "of": {"carriers": "electrons"}, "method": {"name": "Boltzmann equation at a constant relaxation time, on HSE06's bands with spin–orbit coupling, as our own script fitted them to its levels and r²SCAN's", "program": "The DFT code and BoltzTraP2 26.3.1", "known_error": "In our only tests with gaps over 1 eV in r²SCAN, on three oxides and TiCoSb, whose gaps reach 2.2 eV, it fell short of all 14 measured coefficients, typically by a third."}, "notes": ["BoltzTraP2 interpolated the bands from 101 k-points that symmetry leaves distinct, and misses further points near the edges by about 1 meV.", "Each mass is that of one parabolic band with as many electrons and the same conductivity or Seebeck coefficient.", "The values without an axis are for grains of all orientations side by side.", "While one sign of carrier conducts, the coefficient depends on how the relaxation time changes with energy, and not on its length. The second set of values has scattering in proportion to the density of states, which in doped crystals missed measurements by more, nearly always falling short, and sometimes had the wrong sign.", "Doping only moves the Fermi level in the static crystal's bands, which is crude at 10²¹ per cm³. Phonon drag and polarons are left out, and whether the crystal can be so doped or so heated isn't calculated.", "The remaining notes are on the crystal's structure and ground state.", "With spin–orbit coupling a gap in r²SCAN is usually too narrow, so it needn't be nearer the real one than the gap without."], "caution": "Some of these results are doubtful; see the notes after them.", "values": {"net_doping_per_cm3": [1e+18, 1e+19, 1e+20, 1e+21], "seebeck_coefficient_microvolt_per_K": {"300 K": [-480, -285, -120, -68], "600 K": [-600, -404, -222, -101], "900 K": [-675, -477, -286, -122]}, "seebeck_coefficient_with_scattering_by_density_of_states_microvolt_per_K": {"300 K": [-417, -225, -63, 2], "600 K": [-512, -315, -130, -18], "900 K": [-578, -381, -189, -44]}, "seebeck_coefficient_by_axis_microvolt_per_K": {"a": {"300 K": [-482, -288, -123, -67], "600 K": [-605, -408, -226, -102], "900 K": [-678, -481, -289, -123]}, "c": {"300 K": [-471, -276, -108, -73], "600 K": [-584, -387, -206, -99], "900 K": [-660, -463, -273, -116]}}, "conductivity_over_relaxation_time_1e18_per_ohm_m_s": {"300 K": [0.029, 0.29, 2.6, 16], "600 K": [0.023, 0.23, 2.1, 15], "900 K": [0.018, 0.18, 1.7, 13]}, "conductivity_over_relaxation_time_by_axis_1e18_per_ohm_m_s": {"a": {"300 K": [0.033, 0.33, 3.0, 20], "600 K": [0.027, 0.27, 2.5, 18], "900 K": [0.021, 0.21, 2.0, 16]}, "c": {"300 K": [0.021, 0.21, 1.7, 8.6], "600 K": [0.015, 0.15, 1.3, 8.1], "900 K": [0.011, 0.11, 1.0, 7.1]}}, "fermi_level_above_the_conduction_band_bottom_eV": {"300 K": [-0.08, -0.02, 0.07, 0.24], "600 K": [-0.23, -0.11, 0.03, 0.22], "900 K": [-0.41, -0.23, -0.04, 0.19]}, "conductivity_mass_in_electron_masses": {"300 K": [0.97, 0.99, 1.1, 1.8], "600 K": [1.2, 1.2, 1.3, 1.9], "900 K": [1.6, 1.6, 1.7, 2.2]}, "seebeck_mass_in_electron_masses": {"300 K": [0.9, 0.91, 0.97, 2.3], "600 K": [1.1, 1.2, 1.3, 1.8], "900 K": [1.4, 1.4, 1.4, 1.5]}, "highest_power_factor_over_relaxation_time_1e10_W_per_m_K2_s": {"300 K": 7.4, "600 K": 15, "900 K": 21}, "doping_at_that_power_factor_per_cm3": {"300 K": 1e+21, "600 K": 8e+20, "900 K": 6e+20}, "seebeck_coefficient_at_that_power_factor_microvolt_per_K": {"300 K": -68, "600 K": -114, "900 K": -161}, "with_a_coefficient_of_at_least_100_microvolt_per_K": {"highest_power_factor_over_relaxation_time_1e10_W_per_m_K2_s": {"300 K": 3.7}, "doping_at_that_power_factor_per_cm3": {"300 K": 9e+19}, "seebeck_coefficient_at_that_power_factor_microvolt_per_K": {"300 K": -128}}, "gap_of_these_bands_eV": 3.51}, "structure": {"cell": {"a": 7.404, "c": 17.713}, "sites": [["Bi", "9d", 0.5, 0, 0.5], ["Mg", "3a", 0, 0, 0], ["Mg", "3b", 0, 0, 0.5], ["Sb", "9e", 0.5, 0, 0], ["O", "6c", 0, 0, 0.1113], ["O", "18h", 0.1345, 0.8655, 0.6866], ["O", "18h", 0.1426, 0.8574, 0.4419]], "relaxed_in": "r²SCAN", "starting_structure": "a guess, made by putting other elements into another crystal's structure, and relaxing or resizing it with learned potentials"}, "ground_state": {"method": "r²SCAN", "program": "dft", "energy_above_hull_meV_per_atom": 7, "magnetic_order": "none"}, "notes_on_the_results": {"notes": ["The bands are r²SCAN's, corrected by a fit to HSE06's own levels at 34 k-points. Near the edges the fit misses a point that is left out of it by about 3 meV, on average.", "The bands have a gap of 3.51 eV, against a gap of 2.80 eV in r²SCAN with spin–orbit coupling.", "Within 0.3 eV of their bottom, the conduction bands have minima at the zone-boundary point k = (0, 0, 1.5) (one valley). Here k is in the reciprocal axes of the conventional cell. Valleys with a barrier of under 15 meV between them count as one.", "The highest power factor is sought among the dopings of 10¹⁷ to 10²¹ per cm³ that give the coefficient the carriers' own sign, and leave the Fermi level within 0.5 eV of the gap. At 300 K it is still rising at one of those limits. At 300 K its coefficient is under 100 μV/K in size, so the carriers' own conduction of heat would leave a poor thermoelectric.", "The remaining notes are on the crystal's structure and ground state.", "Without spin–orbit coupling, a wide gap in r²SCAN of an oxide of Bi is typically within about 10% of the measured edge of absorption."]}, "run_times": {"this_property": ["r²SCAN+SOC single point with band energies, 5 runs (22 atoms, 50 k-points): from 13 s (bands at 4 k-points) to 60 s (bands at 58 k-points) on 16 vCPUs, summing to 2.9 min.", "Gaussian-process model of a hybrid's correction to the bands, 3 runs: 1 to 2 s each on 4 vCPUs (AMD EPYC), summing to 4 s.", "HSE06+SOC single point with band energies, 4 runs (22 atoms, 16 k-points, light settings): from 2.5 min to 3.6 min (both of those: bands at 6 k-points) on 32 vCPUs (Intel Xeon), summing to 12 min.", "BoltzTraP2, band interpolation and Boltzmann transport (22 atoms, 8 bands, 101 irreducible k-points): 3 s on 4 vCPUs (AMD EPYC).", "BoltzTraP2, band interpolation and search for valleys (22 atoms, 8 bands, 101 irreducible k-points): 1 s on 4 vCPUs (AMD EPYC).", "Together these used 7.0 vCPU-hours."]}}